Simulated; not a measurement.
{"formula": "RbLiThS3", "space_group": "Cmcm", "property": "orbital make-up of the electronic states", "method": {"name": "r²SCAN+rVV10, with Löwdin's projections of the states", "program": "our DFT code", "known_error": "In our tests on 61 crystals, our DFT code and VASP agreed within 0.05 eV on a centre and 1 point on a share nine times in ten, but another choice of orbitals often changes a share by 10 to 60% of itself, and typically moves a centre by 0.1 eV, or by 0.3 for an early metal's d and 0.7 for a metal's p."}, "notes": ["Our DFT code projects the states on free atoms' orbitals, made orthogonal by Löwdin's method, and our own script averages over energy, so counts and shares are approximate.", "A shell's centre is the mean energy of the middle 80% of its filled states, over all its element's atoms, and its marks are the means around their 10% and 90% points. Its count includes its share of the bonds, so a formally empty shell has one too.", "Energies are from the valence-band top, and states are counted down to −12 eV, or −17 for Rb 4p, Th 6d and S 3p. A shell may have gaps between its marks, so its centre is a mean and needn't be a level. Weight in a distant band can pull a mark far out, and the centre too.", "The shares of the highest filled and the lowest empty state are means over any states that are degenerate with them. Those within 0.3 eV can differ, since a flatter band nearby can outweigh that state.", "In reality the 5f states of Th are much changed by spin–orbit coupling and by correlation, which are left out, so their figures are only a rough guide.", "The rest of the states lies in shells that aren't named, such as most elements' outer s, or in no orbital, as between the atoms. Most metals' empty p shells aren't projected on, so their neighbours' counts and shares take in part of that weight.", "The d shell of Th is wide enough to take in part of the neighbours' states, so its weight in the filled states can be too high.", "The f shell of Th is empty in the free atom, so its count is mixed in from other states, and its weight in the filled states depends much on the projection.", "r²SCAN puts the empty f levels of Th too low, so their share of the lowest empty states can be too high.", "These states are calculated without spin–orbit coupling, which would split Rb 4p, Th 5f and Th 6d.", "The remaining notes are on the crystal's structure and ground state.", "The gap in r²SCAN+rVV10 is typically 20 to 30% too narrow, by our tests."], "values": {"filled_shells": {"Rb 4p": {"electrons_per_atom": 6.0, "centre_eV": -9.54, "lower_mark_eV": -9.8, "upper_mark_eV": -9.5}, "Th 6d": {"electrons_per_atom": 2.3, "centre_eV": null, "lower_mark_eV": null, "upper_mark_eV": -0.9}, "Th 5f": {"electrons_per_atom": 0.7, "centre_eV": -0.7, "lower_mark_eV": -4.0, "upper_mark_eV": -0.1}, "S 3p": {"electrons_per_atom": 4.9, "centre_eV": -1.14, "lower_mark_eV": -2.3, "upper_mark_eV": -0.2}}, "shares_within_0.3_eV_of_the_valence_band_top_percent": {"S 3p": 88, "Th 5f": 8, "Th 6d": 1, "the rest": 3}, "shares_within_0.3_eV_of_the_conduction_band_bottom_percent": {"Th 6d": 73, "Th 5f": 9, "S 3p": 5, "the rest": 13}, "shares_of_the_highest_filled_state_percent": {"S 3p": 96, "Th 6d": 1, "Th 5f": 1, "the rest": 2}, "shares_of_the_lowest_empty_state_percent": {"Th 6d": 68, "S 3p": 9, "the rest": 23}}, "structure": {"cell": {"a": 4.193, "b": 14.026, "c": 10.802}, "sites": [["Rb", "4c", 0, 0.2603, 0.25], ["Li", "4c", 0, 0.5389, 0.25], ["Th", "4a", 0, 0, 0], ["S", "4c", 0, 0.9479, 0.25], ["S", "8f", 0, 0.3765, 0.5569]], "relaxed_in": "r²SCAN+rVV10", "starting_structure": "a calculated one from the Open Quantum Materials Database"}, "ground_state": {"method": "r²SCAN+rVV10", "program": "our DFT code", "energy_above_hull_meV_per_atom": 0, "magnetic_order": "none"}, "notes_on_the_results": {"notes": ["Part of Th 6d lies far down, among the s bands, which pull its lower mark down to −11.0 eV, and can pull its centre too, which comes out at −3.00 eV, so neither is given as a value.", "The highest energy at which Rb 4p holds most of the states is −9.35 eV, and the next band begins 6.50 eV above that."]}, "run_times": {"this_property": ["Our DFT code, r²SCAN+rVV10 single point with density of states (12 atoms, 108 k-points, 980-point k-mesh for the density of states): 32 s on 16 vCPUs (Intel Xeon)."]}}